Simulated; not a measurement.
{"formula": "Ra2AcUO6", "space_group": "Fm-3m", "property": "effective masses", "method": {"name": "r²SCAN+U without spin–orbit coupling or phonons, as the bare bands' conductivity masses, averaged over each edge's carriers at 300 K", "program": "The DFT code and BoltzTraP2 26.3.1"}, "notes": ["The distance to the next band is the least at one k-point, among the states within 0.1 eV of the edge.", "The masses are averaged over magnetic domains.", "The moments are held in their order, which a real crystal may have lost at 300 K. Another order, even of nearly the same energy, can halve or double a heavy mass.", "Values are capped at 50 mₑ. A heavier mass is only rough, and the interpolation's noise can make it far too light.", "These masses can depend strongly on the U, and with the same U two codes differed by a quarter in one of our tests. Real carriers in such a crystal may hop as small polarons, which are left out.", "In reality an actinide's 5f bands are much changed by spin–orbit coupling and by correlation, which are left out, so the figures for any edge that is made of them are only a rough guide.", "The remaining notes are on the crystal's structure and ground state.", "Nearly all the compounds of Ra from which the hull is built are copies of like elements' compounds, so a missing competing phase is likelier than usual.", "The ground state's moments on uranium are the spins alone, without the orbital moments that spin–orbit coupling brings. The real moments on uranium, and their order, may be quite different, or they may vanish.", "In our tests on UO₂, CeO₂ and CeF₃, the gap in r²SCAN+U was about 1 to 3 eV too narrow (against the measured gaps in Chen and Kaltsoyannis, J. Phys. Chem. C 126, 11426, 2022; Lukens et al., Chemical Science, 2023; and Itoh et al., Journal of Luminescence, 2009).", "With spin–orbit coupling a gap in r²SCAN+U is usually too narrow, so it needn't be nearer the real one than the gap without.", "r²SCAN+U can choose the wrong magnetic order, or give one to a crystal that really has none."], "caution": "Some of these results are doubtful; see the notes after them.", "structure": {"cell": {"a": 9.178}, "sites": [["Ra", "8c", 0.25, 0.25, 0.25], ["Ac", "4a", 0, 0, 0], ["U", "4b", 0.5, 0.5, 0.5], ["O", "24e", 0.2655, 0, 0]], "relaxed_in": "r²SCAN+U (U = 1 eV on uranium)", "starting_structure": "a guess, made by putting other elements into another crystal's structure, with its cell estimated from like compounds, by learned potentials and a fit to DFT's volumes"}, "values": {"electron_mass_mₑ": 0.45, "electron_density_of_states_mass_mₑ": 0.43, "effective_density_of_conduction_states_at_300_K_per_cm3": 7e+18, "distance_to_the_next_conduction_band_of_its_spin_eV": 0.18, "hole_mass_mₑ": "over 50", "hole_density_of_states_mass_mₑ": 30, "effective_density_of_valence_states_at_300_K_per_cm3": 4.2e+21, "distance_to_the_next_valence_band_of_its_spin_eV": 1.14}, "ground_state": {"method": "r²SCAN+U", "program": "dft", "energy_above_hull_meV_per_atom": 0, "magnetic_order": "antiferromagnetic"}, "notes_on_the_results": {"notes": ["Holes: 960 mₑ in all directions. Their density-of-states mass, with all bands and valleys, is 30.3 mₑ. At the edge's own wavevector, the next band of its spin lies 1.42 eV lower. Among the states within 0.1 eV of the edge, that vertical distance falls to about 1.14 eV.", "The magnetic cell is twice as large as the crystal's primitive cell. That folds the bands, so the next band can be the same one, brought from another wavevector."], "on_the_method": {"known_error": "We have no test on magnets or on bands as narrow as its holes', whose masses depend strongly on the functional and the U, and whose real carriers often hop as small polarons."}}, "run_times": {"this_property": ["r²SCAN+U single point with band energies, 6 runs (20 atoms, 108 k-points, spin-polarised): from 21 s (bands at 1 k-point) to 4.6 min (bands at 320 k-points) on 16 vCPUs (Intel Xeon), summing to 12 min.", "BoltzTraP2, band interpolation and Boltzmann transport (20 atoms, 16 bands, 86 irreducible k-points): 8 s on 4 vCPUs (AMD EPYC).", "Together these used 3.2 vCPU-hours."]}}